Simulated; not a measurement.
{"fragment": "CH2CH2CH2C", "formula": "C4H6", "face": "Ir(111)", "about": "Part of a network of reactions for the thermal atomic layer deposition of Ir on itself. The slab was cut from the crystal at rev-vdW-DF2's lattice (a = 3.859 Å), and is 11.1 Å thick, with its lowest 67% of atoms held. In rev-vdW-DF2's tests of this slab with Cl, CO and an adatom, a finer k-mesh than the energies' moved an energy of adsorption by up to 0.02 eV (1.0%), a wider cell (where the site was the same) by 0.05 eV (2.3%), and more held layers by 0.06 eV (2.9%), where the percentages are of those energies' mean size.", "method": "Plane-wave PAW DFT. rev-vdW-DF2 made the structures and vibrations, from starts that learned potentials proposed, and r²SCAN+rVV10, optB88-vdW and RPBE are single points on those structures. optB88-vdW is close kin to rev-vdW-DF2, so their agreement shows little, and RPBE has no dispersion, so it binds large fragments too weakly. A star marks what is adsorbed. Each fragment is alone in its cell on a clean face, where a film that grows is crowded and rough. Energies are electronic, with no zero-point energy unless they say so. The slab is Ir96, with its lowest 64 atoms held, in a cell of 1.03 nm² by 27.5 Å, with a dipole correction. Its k-mesh is 2×2 shifted for structures and 3×3 shifted for energies, which are extrapolated from a Gaussian smearing of 0.2 eV. Each energy had a search for lower electronic states. rev-vdW-DF2's also tested for a magnet, and the other methods have spin only where it found one. Free molecules and solids were relaxed in rev-vdW-DF2 too, in cells and meshes of their own, and each method has one cutoff for them and the slab. Atoms count as bonded within 1.22 times the sum of their covalent radii plus 0.1 Å, and hollows of different stacking aren't told apart. Wavenumbers are with the slab held still, so by the reduced mass the stretch of a bond to one of its atoms is too low, by up to about half where that atom is much the lighter.", "search": "The learned potential PET-MAD relaxed 112 starts, which were made by docking it at random sites. It then tried 64 changes to the lowest. Another learned potential relaxed 144 more starts. DFT relaxed 3 of the proposed structures.", "known_errors": ["Against 9 binding energies of H, O and small molecules on Ru, Rh and Ir, derived from measurements, the mean absolute error was 0.33 eV (29% of the mean size) in rev-vdW-DF2, 0.49 (43%) in r²SCAN+rVV10, 0.33 (29%) in optB88-vdW and 0.29 (25%) in RPBE. In rev-vdW-DF2, all of them were too strong. RPBE's error is mostly that of NH₃ and two alkanes, which it binds too weakly or not at all. In rev-vdW-DF2, 7 differences between them of over 0.2 eV (0.61 on average) were 25% off, and 100% had the right sign. So rev-vdW-DF2 missed our pass mark (0.2 eV and 25%, with differences under 50% off and 85% right in sign). Trends between faces are barely tested. No measured case had a halogen, a precursor or a large ligand, or was on Mo or a compound.", "A random 75 early fragments were searched again, about three times as hard and from another seed. In rev-vdW-DF2 that found a state over 0.1 eV lower (3% of a mean formation energy) in 6 of them, by at most 0.8 eV. The larger ones among them had had about 50 to 65 starts on PET-MAD, where later ones have 112."], "first_starts_that_became_something_else_on_PET-MAD": {"CH2CH2CHCH*": 4, "CH2CH2CHC* + H*": 4, "C2H4* + CH2C*": 1, "CH2CH2CCH* + H*": 1, "others": 1}, "formation_energy_eV": {"reaction": "4 CH4(g) → CH2CH2CH2C* + 5 H2(g)", "rev-vdW-DF2": 2.2, "r²SCAN+rVV10": 2.41, "optB88-vdW": 2.26, "RPBE": 3.72, "range": "1.52 eV, 57% of their mean size (0.21 eV without RPBE)", "signs": "agree"}, "in_rev-vdW-DF2": {"bonded": "C to 3 Ir; C to 1 Ir", "bonds_to_the_slab_Å": {"C1–Ir(s)": [2.02, 2.02, 2.04], "C8–Ir(s)": [2.15]}, "own_bonds_Å": {"C1–C2": 1.5, "C2–C5": 1.55, "C5–C8": 1.53}, "bader_charge_e": -0.31, "bader_charges_e": {"C1": -0.38, "C2": 0.05, "C5": 0.05, "C8": -0.11}, "work_function_eV": {"clean": 5.75, "with_it": 5.05}, "d_band_centre_of_the_bonded_atoms_when_clean_eV": -2.13, "largest_move_of_a_slab_atom_Å": 0.17, "wavenumbers_cm-1": "112 157 168 271 353 429 446 461 552 693 815 836 916 1011 1060 1070 1090 1182 1194 1270 1312 1383 1395 1405 2897 2912 2925 2942 2954 2982", "poses_and_their_eV_above_it_on_the_structures_mesh": [["C to 3 Ir; C to 1 Ir", 0.0], ["C to 3 Ir; C to 1 Ir", 0.02], ["C to 3 Ir; C to 1 Ir", 0.1]], "structure_Å": "C1 0.00 0.00 1.26; C2 0.01 -0.33 2.72; H3 0.62 0.42 3.26; H4 -1.02 -0.24 3.12; C5 0.57 -1.74 3.00; H6 0.49 -1.91 4.09; H7 1.65 -1.74 2.76; C8 -0.12 -2.91 2.30; H9 0.32 -3.85 2.66; H10 -1.20 -2.92 2.56; Ir(s) -1.44 -0.72 0.04; Ir(s) 1.42 -0.72 0.03; Ir(s) -0.02 1.69 0.11; Ir(s) -0.02 -3.08 0.17"}, "run_times": ["a search for a fragment's poses with the learned potential PET-MAD (106 atoms): 738 s on 16 vCPUs (AMD EPYC).", "relaxations with a learned potential, and not DFT (106 atoms): 28 s on one shared H100.", "rev-vdW-DF2 relaxation of a slab, 4 runs (96 to 106 atoms): 58 to 171 s each on 16 vCPUs (AMD EPYC).", "rev-vdW-DF2 single point on a slab, with a search for lower electronic states, 3 runs (96 to 106 atoms): 30 to 620 s each on 16 vCPUs (AMD EPYC).", "r²SCAN+rVV10 single point on a slab, with a search for lower electronic states, 2 runs (96 to 106 atoms): 206 to 329 s each on 16 vCPUs (AMD EPYC).", "optB88-vdW single point on a slab, with a search for lower electronic states, 2 runs (96 to 106 atoms): 52 to 93 s each on 16 vCPUs (AMD EPYC).", "RPBE single point on a slab, with a search for lower electronic states, 2 runs (96 to 106 atoms): 39 to 99 s each on 16 vCPUs (AMD EPYC).", "rev-vdW-DF2 force constants of an adsorbate by finite differences in the DFT code, 2 runs (106 atoms): 697 to 928 s each on 16 vCPUs (AMD EPYC)."]}